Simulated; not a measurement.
{"formula": "C7H12AgNO3S", "space_group": "C2", "property": "band gap", "method": {"name": "HSE06, without phonons or spin–orbit coupling, but for the values that name the coupling", "program": "dft"}, "notes": ["Coordinates of k are in the reciprocal axes of the conventional cell."], "caution": "The crystal's structure or ground state is in some doubt; see the notes after the results.", "values": {"band_gap_eV": 4.61, "gap_type": "direct", "valence_top_at": "zone-boundary point k = (1, 0, 0)", "conduction_bottom_at": "zone-boundary point k = (1, 0, 0)", "least_direct_gap_eV": 4.61, "band_gap_with_spin_orbit_eV": 4.59}, "structure": {"cell": {"a": 15.913, "b": 4.738, "c": 14.056, "beta": 110.78}, "sites": [["Ag", "4c", 0.0384, -0.012, 0.4252], ["C", "4c", 0.016, 0.5915, 0.7874], ["C", "4c", 0.1635, 0.5748, 0.3374], ["C", "4c", 0.1618, 0.8829, 0.0045], ["C", "4c", 0.1899, 0.88, 0.3296], ["C", "4c", 0.1516, 0.2214, 0.6425], ["C", "4c", 0.1966, 1.0017, 0.1107], ["C", "4c", 0.2691, 0.9013, 0.2915], ["O", "4c", 0.1147, 0.0555, 0.6848], ["O", "4c", 0.1306, 0.2613, 0.5481], ["O", "4c", 0.1854, 0.254, 0.127], ["N", "4c", 0.2408, 0.8219, 0.1852], ["H", "4c", 0.0026, 0.7982, 0.8127], ["H", "4c", 0.0026, 0.4258, 0.834], ["H", "4c", 0.1039, 1.0066, 0.9592], ["H", "4c", 0.0859, 0.5828, 0.7924], ["H", "4c", 0.1336, 0.9962, 0.2759], ["H", "4c", 0.1642, 0.4508, 0.272], ["H", "4c", 0.1441, 0.6604, 0.0042], ["H", "4c", 0.2076, 0.982, 0.4038], ["H", "4c", 0.2092, 0.4767, 0.4067], ["H", "4c", 0.2132, 0.9027, -0.0301], ["H", "4c", 0.2073, 0.6202, 0.7012], ["H", "4c", 0.2413, 0.6131, 0.1687], ["S", "4c", 0.0524, 0.5354, 0.3443]], "relaxed_in": "r²SCAN+rVV10", "starting_structure": "a measured one from the Crystallography Open Database"}, "ground_state": {"method": "r²SCAN+rVV10", "program": "dft", "energy_above_hull_meV_per_atom": 154, "band_gap_eV": 3.54, "magnetic_order": "none"}, "notes_on_the_results": {"notes": ["The valence bands are as high at the zone-boundary point k = (1, 0, −0.5), to within 0.01 eV.", "The gap with spin–orbit coupling is HSE06's, less the 0.02 eV that the coupling takes from the gap in r²SCAN on this structure.", "The remaining notes are on the crystal's structure and ground state.", "The crystal's relaxation moved far from the starting structure.", "Its volume ends 6% smaller and its cell's c ends 9% shorter than in the measured structure from which it began. The calculation leaves out thermal and zero-point expansion."], "on_the_method": {"known_error": "In our tests on crystals other than halides to which it gave 4 to 6 eV, HSE06 missed 14 measured band gaps by 0.4 eV on average, nearly always too narrow, and 28 edges of absorption by as much, either way."}}, "run_times": {"this_property": ["HSE06 single point with band energies (50 atoms, 16 k-points, bands at 3 k-points): 54 s on 16 vCPUs (AMD EPYC).", "r²SCAN single point, 2 runs (50 atoms): 11 s (25 k-points) and 24 s (108 k-points) on 16 vCPUs (AMD EPYC).", "r²SCAN single point with band energies, 3 runs (50 atoms, 25 k-points): from 15 s (bands at 27 k-points) to 38 s (bands at 77 k-points) on 16 vCPUs (AMD EPYC), summing to 82 s.", "r²SCAN+SOC single point with band energies (50 atoms, 25 k-points, with a search for the band edges over many further k-points): 4.8 min on 16 vCPUs (Intel Xeon).", "Together these used 2.0 vCPU-hours.", "Of these, the runs added for a study of the band edges with spin–orbit coupling (methods run: r²SCAN, r²SCAN+SOC) used 1.8 vCPU-hours.", "A calculation may also rest on runs that weren't added for it."]}}